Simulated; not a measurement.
{"formula": "YSc2Ga", "space_group": "P4/mmm", "property": "a calculation that gave no result", "of": {"calculation": "magnetocrystalline anisotropy", "settings": {"functional": "r2SCAN", "self-consistent": false}}, "method": {"name": "magnetocrystalline anisotropy, for the crystal as relaxed in r²SCAN", "program": "dft"}, "caution": "The crystal's structure or ground state is in some doubt; see the notes after the results.", "structure": {"cell": {"a": 3.342, "c": 8.54}, "sites": [["Y", "1a", 0, 0, 0], ["Sc", "2h", 0.5, 0.5, 0.3013], ["Ga", "1b", 0, 0, 0.5]], "relaxed_in": "r²SCAN", "starting_structure": "a calculated one from the Alexandria database"}, "ground_state": {"method": "r²SCAN", "program": "dft", "energy_above_hull_meV_per_atom": 137, "magnetic_order": "ferromagnetic", "kind_of_order_is_decided_in_this_method": false}, "notes_on_the_results": {"notes": ["The anisotropy is not settled, since the spins' response to spin–orbit coupling could not be solved.", "The remaining notes are on the crystal's structure and ground state.", "The magnetic order is undecided, since the lowest states are too close to rank with confidence. DFT often gives a metal weak moments that the real one lacks, so this one's may not be real."]}, "run_times": {"this_calculation": ["r²SCAN single point with force-theorem magnetic anisotropy, stopped by an error (4 atoms, 432 k-points, spin-polarised): 8 s on 16 vCPUs (AMD EPYC)."]}}